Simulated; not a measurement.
{"conductor": "NiAl (CsCl type)", "fault": "Ni-rich antiphase boundary on (1 0 0), with the vector 1/2[1 -1 1]", "series": ["Planar faults in NiAl (CsCl type)", "The transition-metal-rich antiphase boundary on (1 0 0), with the vector 1/2[1 -1 1], in CsCl type conductors"], "method_of_the_energies": "Plane-wave PAW DFT in our DFT code, at 0 K, without vibrations or spin–orbit coupling. The periodic cell has 26 atoms, and two faults about 18 Å apart, which an inversion makes alike. r²SCAN relaxed its atoms (to 0.015 eV/Å, on a coarser mesh, and without the program's test for saddles) and its third vector. The energies are single points on a mesh of 1,472 k-points in the whole zone, in 2 layers along the normal, with a Gaussian smearing of 0.15 eV extrapolated to none, and with the search for lower electronic states on. Those in PBEsol and RPBE are on r²SCAN's structures, scaled evenly to each method's own bulk volume. The plane waves fade out smoothly around 480 eV in r²SCAN, 450 eV in PBEsol and 450 eV in RPBE. The fault's energy is the excess over the perfect crystal, on the same k-points in the plane, so that much of their error cancels. This fault is off the crystal's composition, so its energy depends on the chemical potential of Al. It's given at that of elemental Al, the highest possible, at which the compound needn't be stable. It falls by 1.95 J/m² for each eV by which that potential is lower.", "method_of_the_resistance": "Landauer transmission at zero bias between two semi-infinite perfect crystals, from plane-wave PAW DFT in our DFT code, in r²SCAN, PBEsol and LAK (the meta-GGA of Lebeda, Aschebrock and Kümmel), all on one structure. The junction's potential comes from a slab of 34 atoms, with about 15 Å or more of each crystal, k-points that span 38 Å or more, a Gaussian smearing of 0.1 eV and no search for lower electronic states. The program then solved that slab again with Fermi–Dirac occupations at 300 K, on k-points that it chose for an error of 2% in the resistance (1024 inequivalent ones in r²SCAN, where the table of runs counts the first run's). Each crystal's potential comes from a bulk run of its own. The plane waves fade out smoothly around 480 eV in r²SCAN, 360 eV in PBEsol and 570 eV in LAK. The conductance per area, G, is averaged over the electrons' energies at 300 K, with the atoms at rest, and is summed over 1,142 inequivalent k-points in r²SCAN, which the program refined. With G₁ and G₂ the perfect crystals' ballistic conductances, the specific resistance is 1/G − (1/G₁ + 1/G₂)/2, a formula that takes the arriving electrons' directions to be randomised. 1 fΩ m² is 10⁻¹⁵ Ω m². The junction is one fault of the periodic cell, cut midway to the next on each side, and not relaxed again.", "structure_found_by": "The crystal above a plane was moved by the vector, which has a part along the normal, so that atomic layers are missing or doubled there. The plane's place was chosen to leave it Ni-rich. r²SCAN relaxed that from a shaken start, in its smallest repeat. So it's the sharp fault, with no search for a wider or rebuilt one.", "tests": "For four faults in Cu, Ru and NiAl, a cell about 1.5 times as long, on finer meshes, changed the energy by under 1% and the resistance by under 3%. On 15 ordered grain boundaries in 11 conductors, 25 Å of each crystal in the slab changed the resistance by at most 0.5%. As a second code, SIESTA with TBtrans repeated 21 of our smaller general boundaries and faults in PBEsol, on the same structures and by the same formula. Of those, 9 had guests, and all were drawn at random. Our DFT code's whole resistance differed from SIESTA's by a median 0.9%, and by at most 19%.", "lab_check": "We found no usable measurement of the resistance of a boundary or fault in such a compound. On elemental metals' clean boundaries this method missed its lab check, as in earlier studies, since real polycrystals resisted up to several times as much. These energies haven't been compared with measurements.", "geometry": {"r²SCAN_lattice_constants_A": [2.864, 2.864, 2.864], "further_slide_as_it_relaxed_A": 0.0, "Al_atoms_beyond_the_formula's_per_nm2": -12.2}, "energy_at_the_chemical_potential_of_elemental_Al_J_m2": {"r²SCAN": 2.694, "PBEsol": 2.543, "RPBE": 2.299}, "resistance": {"r²SCAN": {"specific_resistance_fOhm_m2": 0.358, "conductance_per_fOhm_m2": 0.7269, "perfect_crystal's_ballistic_conductance_per_fOhm_m2": 0.983, "percent_of_channels_reflected": 26.0, "program's_estimate_of_the_k_sum's_error_in_the_conductance_percent": 1.2}, "PBEsol": {"specific_resistance_fOhm_m2": 0.344, "conductance_per_fOhm_m2": 0.7397, "perfect_crystal's_ballistic_conductance_per_fOhm_m2": 0.992, "percent_of_channels_reflected": 25.5, "program's_estimate_of_the_k_sum's_error_in_the_conductance_percent": 1.2}, "LAK": {"specific_resistance_fOhm_m2": 0.393, "conductance_per_fOhm_m2": 0.7063, "perfect_crystal's_ballistic_conductance_per_fOhm_m2": 0.978, "percent_of_channels_reflected": 27.8, "program's_estimate_of_the_k_sum's_error_in_the_conductance_percent": 1.2}}, "its_range_across_methods_as_percent_of_their_mean": 13.3, "resistivity_that_one_such_fault_across_a_line_every_10_nm_would_add_uOhm_cm": {"r²SCAN": 3.58, "PBEsol": 3.44, "LAK": 3.93}, "copper_by_the_same_methods": {"of": "the mean of six asymmetric high-angle grain boundaries", "specific_resistance_fOhm_m2": {"r²SCAN": 0.185, "PBEsol": 0.184, "LAK": 0.19}, "this_one's_over_that": {"r²SCAN": 1.9, "PBEsol": 1.9, "LAK": 2.1}}, "the_fault": {"about": "In r²SCAN, against the perfect crystal with as many atoms, so that the excess volume and the changes in pairs include the change of composition. An atom is disturbed if its dozen or so nearest neighbours lie, as a root mean square, over 0.25 Å from their places on either side, where one of the wrong element counts as missing.", "repeat's_area_A2": 8.2, "excess_volume_A3_per_A2": -0.19, "disturbed_atoms_per_nm2": 48.8, "thickness_of_their_layer_A": 4.1, "change_in_pairs_within_2.67_A_per_nm2": {"Al–Al": 0.0, "Al–Ni": -48.8, "Ni–Ni": 48.8}, "shortest_distances_A": {"Al–Al": {"here": 2.86, "in_the_bulk": 2.86}, "Al–Ni": {"here": 2.41, "in_the_bulk": 2.48}, "Ni–Ni": {"here": 2.49, "in_the_bulk": 2.86}}, "roomiest_hole's_distance_to_its_atoms_A": {"here": 1.61, "in_the_bulk": 1.6}}, "structure": {"repeat_in_the_plane_A": [[2.8638, 0.0, 0.0], [0.0, 2.8638, 0.0]], "lower_crystal": {"fills_the_heights_below_A": -0.716, "vectors_A": [[-2.8638, 0.0, 0.0], [0.0, -2.8638, 0.0], [0.0, 0.0, 2.8638]], "atoms_A": [["Ni", 0.0, 0.0, 0.0], ["Al", -1.432, -1.432, 1.432]]}, "atoms_between_A": [["Ni", 0.0, 0.0, 0.0], ["Al", 1.432, 1.432, 1.433], ["Ni", 0.0, 0.0, 2.874], ["Al", 1.432, 1.432, 4.293], ["Ni", 0.001, 0.0, 5.709], ["Al", 1.432, 1.432, 7.175], ["Ni", 0.0, 0.0, 8.488], ["Ni", 1.432, 1.432, 9.933], ["Al", 0.0, 0.0, 11.245], ["Ni", 1.432, 1.432, 12.713], ["Al", 0.0, 0.0, 14.128], ["Ni", 1.432, 1.432, 15.547], ["Al", 0.0, 0.0, 16.988], ["Ni", 1.432, 1.432, 18.42]], "upper_crystal": {"fills_the_heights_above_A": 19.136, "vectors_A": [[-2.8638, 0.0, 0.0], [0.0, -2.8638, 0.0], [0.0, 0.0, 2.8638]], "atoms_A": [["Ni", 1.432, 1.432, 18.42], ["Al", 0.0, 0.0, 19.852]]}}, "run_times": ["r²SCAN relaxation of the bulk, in our DFT code, 2 runs (1 to 2 atoms): 6 to 7 s each on 16 vCPUs (AMD EPYC).", "r²SCAN relaxation of the faulted cell, in our DFT code (26 atoms): 45 s on 16 vCPUs (AMD EPYC).", "r²SCAN single points of the grains' perfect crystals, in our DFT code, 2 runs (2 atoms): 9 to 13 s each on one H200.", "r²SCAN single point of the bicrystal, in our DFT code (26 atoms): 323 s on 16 vCPUs (AMD EPYC).", "PBEsol relaxation of the bulk, in our DFT code, 2 runs (1 to 2 atoms): 5 to 6 s each on 16 vCPUs (AMD EPYC).", "PBEsol single point of the bicrystal, in our DFT code (26 atoms): 224 s on 16 vCPUs (AMD EPYC).", "PBEsol single points of the grains' perfect crystals, in our DFT code (2 atoms): 12 s on one H200.", "RPBE relaxation of the bulk, in our DFT code, 2 runs (1 to 2 atoms): 6 s each on 16 vCPUs (AMD EPYC).", "RPBE single point of the bicrystal, in our DFT code, in which at least one calculation stopped for want of memory: 216 s on 16 vCPUs (AMD EPYC).", "RPBE single point of the bicrystal, in our DFT code (26 atoms): 114 s on 32 vCPUs (AMD EPYC).", "RPBE single points of the grains' perfect crystals, in our DFT code (2 atoms): 13 s on one H200.", "r²SCAN single point of elemental Al, in our DFT code (1 atoms): 7 s on 16 vCPUs (AMD EPYC).", "PBEsol single point of elemental Al, in our DFT code (1 atoms): 6 s on 16 vCPUs (AMD EPYC).", "RPBE single point of elemental Al, in our DFT code (1 atoms): 6 s on 16 vCPUs (AMD EPYC).", "r²SCAN transmission in our DFT code (34 atoms): 70 s on one H200.", "PBEsol transmission in our DFT code (34 atoms): 61 s on one H200.", "LAK transmission in our DFT code (34 atoms): 105 s on one H200."]}